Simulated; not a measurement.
{"formula": "ScAg", "space_group": "Pm-3m", "property": "relaxed structure and ground state", "method": {"name": "r²SCAN+rVV10", "program": "dft", "in_general": "The crystal is relaxed with density functional theory in a plane-wave PAW code, using r²SCAN+rVV10, with spin. That is r²SCAN, a meta-GGA functional, with the nonlocal rVV10 term for dispersion forces. DFT starts from a learned potential's guess (PET-MAD or PET-OMat) where that lies near the starting structure, and from the starting structure too where the guess goes far. A few collinear magnetic orders are tried wherever a moment survives, and the relaxation keeps the starting symmetry unless such an order lowers it. All this is at 0 K, for perfectly ordered crystals, without zero-point energy, spin–orbit coupling or a Hubbard U."}, "values": {"volume_Å3_per_atom": 19.66, "density_g_per_cm3": 6.45, "formation_energy_eV_per_atom": -0.263, "cohesive_energy_eV_per_atom": 3.95, "band_gap_eV": 0.0, "magnetic_order": "none"}, "structure": {"cell": {"a": 3.4}, "sites": [["Sc", "1a", 0, 0, 0], ["Ag", "1b", 0.5, 0.5, 0.5]], "relaxed_in": "r²SCAN+rVV10", "starting_structure": "a measured one from the Crystallography Open Database", "before_relaxation": {"space_group": "Pm-3m", "cell": {"a": 3.412}, "sites": [["Sc", "1a", 0, 0, 0], ["Ag", "1b", 0.5, 0.5, 0.5]]}}, "measured": ["Measured at an unlisted temperature: a = 3.412 Å (Transactions of the Metallurgical Society of AIME 224, 1082, 1962; COD 1509537). The relaxed volume is 1.1% smaller."], "notes_on_the_results": {"notes": ["Relaxed ScAg: space group Pm-3m, 2 atoms in the primitive cell, 19.66 Å³ per atom, 6.45 g/cm³", "Neighbours: Sc has 8 Ag at 2.94 Å and 6 Sc at 3.40 Å. Ag has 8 Sc at 2.94 Å and 6 Ag at 3.40 Å.", "Formation energy: −0.263 eV per atom, from hcp Sc (space group P6_3/mmc, ferromagnetic in r²SCAN+rVV10, unlike the real metal; the moments lower it by about 40 meV per atom) and fcc Ag (space group Fm-3m).", "Magnetism: no moments. No lower state came from starting with parallel or opposed spins.", "Band gap (r²SCAN+rVV10): none, so it is a metal. The density of states at the Fermi level, averaged over about 0.1 eV, is 0.67 per eV per atom."]}, "run_times": {"this_calculation": ["r²SCAN+rVV10 single point, 10 runs: from 2 s (2 atoms, 1,458 k-points, light settings) to 6 s (4 atoms, 864 k-points, spin-polarised, light settings) on 4 vCPUs, summing to 43 s.", "r²SCAN+rVV10 relaxation, 2 runs (2 atoms): 6 s (2,916 k-points, 5 steps) and 7 s (5,488 k-points, 4 steps) on 4 vCPUs (AMD EPYC).", "r²SCAN+rVV10 single point with band energies (2 atoms, 1,024 k-points, bands at 190 k-points): 5 s on 4 vCPUs (Intel Xeon).", "Together these used 4.1 vCPU-minutes."]}}